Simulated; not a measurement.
{"formula": "Li6AuCd5", "space_group": "Immm", "property": "electric field gradients and quadrupole couplings", "method": {"name": "r²SCAN", "program": "dft", "known_error": "In our tests on 74 crystals, 83 quadrupole couplings of various elements lay typically 10% from the measured ones, and within 25% four times in five, though small ones can be far off."}, "notes": ["Spin–orbit coupling is left out, which can move the gradients at and beside Au. In our tests it moved some heavy elements' by next to nothing, and Bi's in Bi₂Se₃ by over half."], "caution": "Some of these results are doubtful; see the notes after them.", "structure": {"cell": {"a": 4.576, "b": 6.561, "c": 13.743}, "sites": [["Li", "4g", 0, 0.2296, 0], ["Li", "8l", 0, 0.2604, 0.34], ["Au", "2b", 0, 0.5, 0.5], ["Cd", "2c", 0.5, 0.5, 0], ["Cd", "4i", 0, 0, 0.1723], ["Cd", "4j", 0.5, 0, 0.3352]], "relaxed_in": "r²SCAN", "starting_structure": "a calculated one from the Alexandria database"}, "values": {"sites": null}, "ground_state": {"method": "r²SCAN", "program": "dft", "energy_above_hull_meV_per_atom": 24, "magnetic_order": "none"}, "notes_on_the_results": {"notes": ["The gradients are for atoms at rest. Vzz is the tensor's principal value of largest size, in 10²¹ V/m², and η its asymmetry. C_Q is the size of eQVzz/h, for ¹⁹⁷Au, which has spin 3/2 and Q = +547 mb (Stone, IAEA, INDC(NDS)-0833, 2021). A site's number counts its element's sites in the structure's order. None is given as a value, since a gradient at Au didn't settle.", "The gradient at Au didn't settle, since its Vzz of about +1.44 changes by 0.90 on a coarser mesh of k-points.", "Vzz at other sites: Li1 −0.04, Li2 −0.04, Cd1 +1.21, Cd2 −0.72, Cd3 +0.28 (with η = 0.80, so of unsure sign). Vzz at Cd is unsure, since it changes much with the k-points.", "At another element's site that isn't called unsure, a coarser mesh of k-points may change the gradient by up to a quarter, or by 0.04 × 10²¹ V/m² where it is small.", "The remaining notes are on the crystal's structure and ground state.", "The crystal's relaxation began in space group C2/m with 12 atoms in the primitive cell, and ended within 0.03 Å of the higher symmetry of space group Immm."]}, "run_times": {"this_property": ["r²SCAN single point with electric field gradients, 2 runs (12 atoms, 800 eV cutoff): 30 s (432 k-points) and 42 s (960 k-points) on 16 vCPUs (Intel Xeon)."]}}